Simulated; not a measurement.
{"formula": "Sm10S19", "space_group": "P4_2/n", "property": "band gap", "method": {"name": "HSE06, without phonons or spin–orbit coupling", "program": "our DFT code", "known_error": "In our tests on six semiconductors with 4f electrons in the core, HSE06's gap was narrower than the measured one, mostly an edge of absorption, by 0.35 eV on average and by up to 0.6."}, "notes": ["Real 4f levels can lie within the gap, and absorb light below it.", "The remaining notes are on the crystal's structure and ground state.", "Sm is calculated as trivalent, with its 4f electrons held in the core, so their moment and levels are left out. Its PAW file is pslibrary's, regenerated with an added f projector that was set by agreement with VASP.", "Sm's empty 4f level may really lie below the conduction band, and narrow the gap."], "structure": {"origin_choice": 2, "cell": {"a": 8.839, "c": 16.031}, "sites": [["Sm", "4e", 0.75, 0.25, 0.1147], ["Sm", "8g", 0.0409, 0.1517, 0.3778], ["Sm", "8g", 0.0551, 0.1454, 0.8968], ["S", "2a", 0.25, 0.25, 0.25], ["S", "4e", 0.75, 0.25, 0.4346], ["S", "8g", 0.0297, 0.6962, 0.2507], ["S", "8g", 0.0488, 0.1518, 0.0731], ["S", "8g", 0.0534, 0.1485, 0.5619], ["S", "8g", 0.0755, 0.6131, 0.75]], "relaxed_in": "r²SCAN", "starting_structure": "a measured one from the Crystallography Open Database"}, "values": {"band_gap_eV": 1.18, "gap_type": "direct", "valence_top_at": "Γ", "conduction_bottom_at": "Γ", "least_direct_gap_eV": 1.18}, "ground_state": {"method": "r²SCAN", "program": "our DFT code", "energy_above_hull_meV_per_atom": 0, "band_gap_eV": 0.74, "magnetic_order_without_4f_moments": "none"}, "run_times": {"this_property": ["Our DFT code, HSE06 single point with band energies (58 atoms, 4 k-points, bands at 2 k-points): 6.3 min on 32 vCPUs (Intel Xeon)."]}}